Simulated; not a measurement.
{"formula": "La8MgCu2", "space_group": "C2/m", "property": "plasma frequency and Fermi velocity", "method": {"name": "r²SCAN", "program": "The DFT code and BoltzTraP2 26.3.1", "known_error": "In our tests on 28 metals, its plasma frequencies missed the measured ones by 13% in the median and were mostly too high, most of all in the magnets Fe and FeSn, at 1.7 and 2.6 times the measured."}, "notes": ["BoltzTraP2 interpolated the bands from 1234 irreducible k-points. The sums over the Fermi surface are at 300 K, without spin–orbit coupling. The plasma frequency is Drude's, unscreened. All electrons are taken to have one mean free path λ, which isn't calculated. Correlations that make electrons heavier are left out."], "caution": "The crystal's structure or ground state is in some doubt; see the notes after the results.", "structure": {"cell": {"a": 18.809, "b": 5.224, "c": 7.553, "beta": 111.4}, "sites": [["La", "4i", 0.0905, 0, 0.4798], ["La", "4i", 0.1796, 0, 0.9979], ["La", "4i", 0.31, 0, 0.673], ["La", "4i", 0.4673, 0, 0.2408], ["Mg", "2a", 0, 0, 0], ["Cu", "4i", 0.3221, 0, 0.2994]], "relaxed_in": "r²SCAN", "starting_structure": "a calculated one from the Alexandria database"}, "values": {"plasma_frequency_eV": 2.72, "rms_fermi_velocity_1e5_m_per_s": 3.03, "resistivity_times_mean_free_path_1e-16_ohm_m2": 21.2, "lowest_plasma_frequency_eV": 2.4, "highest_plasma_frequency_eV": 2.98, "resistivity_times_mean_free_path_along_best_axis_1e-16_ohm_m2": 17.2, "resistivity_times_mean_free_path_along_worst_axis_1e-16_ohm_m2": 26.5}, "ground_state": {"method": "r²SCAN", "program": "dft", "energy_above_hull_meV_per_atom": 29, "magnetic_order": "none"}, "notes_on_the_results": {"notes": ["The plasma frequency is 2.98 eV along b, 2.74 at 14° from the normal to the ab plane and 2.40 at 14° from a, with a root mean square of 2.72. On their own k-mesh, these sums have 0.97 states per eV and atom at the Fermi level.", "The resistivity times λ is 17.2 × 10⁻¹⁶ Ω m² along b, 22.1 at 17° from the normal to the ab plane and 26.5 at 17° from a, with a harmonic mean of 21.2.", "The remaining notes are on the crystal's structure and ground state.", "The crystal's relaxation moved far from the starting structure."]}, "run_times": {"this_property": ["r²SCAN single point with band energies, 7 runs (11 atoms, 144 k-points): from 21 s (bands at 70 k-points) to 75 s (bands at 1,234 k-points) on 16 vCPUs, summing to 5.5 min.", "BoltzTraP2, band interpolation and Boltzmann transport, 4 runs (11 atoms, 10 bands): from 3 s (70 irreducible k-points) to 7 s (1,234 irreducible k-points) on 4 vCPUs (AMD EPYC), summing to 17 s.", "Together these used 89 vCPU-minutes."]}}